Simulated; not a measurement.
{"series": "Capture at the levels of Zr_Hf–v_O in monoclinic HfO₂", "what_changes": "the charge", "about": "These values are gathered from the members' own records, and the series may have further members that aren't given here. A pair of members is compared in the methods that have both. The methods disagree on it if two put it in opposite orders, each by more than any stated margin, and it's otherwise too close to tell if one is within that margin. Signs are counted likewise. A percentage is null where the mean size is within the margin. Agreement between methods doesn't show that they're right.", "quantities": [{"quantity": "the level above the valence band, in eV", "methods_and_checks": ["DFT, in supercells of 120 to 224 sites, with the screened hybrid HSE06, r²SCAN with 1/ε∞ of exact exchange (DD-r²SCAN), the middle-range hybrid HISS and plain r²SCAN. Each has its own band edges and its own curves, along the line between the two charges' minima. A small v is a vacancy. HSE06's levels passed their lab check, missing 55 measured ones, mostly in Si, Ge and GaN, by 0.13 eV on average (10% of the gap), while HISS's and r²SCAN's failed it. HSE06's differences within a host missed by 0.14 eV, nearly their own mean size, its only three in oxides were about 0.4 eV too shallow, and no gate oxide or silicon nitride was checked."], "members": [{"member": "(+2/+1)", "note": "It lies on site 2 of O's 2 kinds (3 Hf at a mean 2.08 Å in the crystal).", "HSE06": 3.6, "DD-r²SCAN": 3.99, "HISS": 4.19, "r²SCAN": 2.78}, {"member": "(0/-1)", "note": "It lies on site 1 of O's 2 kinds (4 Hf at a mean 2.20 Å in the crystal).", "HSE06": 5.17, "DD-r²SCAN": 5.62, "HISS": 5.87, "r²SCAN": 4.31}, {"member": "(-1/-2)", "note": "It lies on site 1 of O's 2 kinds (4 Hf at a mean 2.20 Å in the crystal). Its own record has further notes. It's outside the gap in r²SCAN.", "HSE06": 5.6, "DD-r²SCAN": 6.15, "HISS": 6.37, "r²SCAN": 4.73}], "agreement": {"margin": 0.03, "all methods": {"on_each_member's_sign": {"agree": 3, "disagree": 0}, "on_each_pair's_order": {"agree": 3, "disagree": 0}}, "DD-r²SCAN against HSE06": {"on_each_member's_sign": {"agree": 3, "disagree": 0}, "on_each_pair's_order": {"agree": 3, "disagree": 0}, "mean_difference": 0.463, "mean_absolute_difference_as_percent_of_the_mean_size": 9.7, "mean_absolute_difference_in_changes_between_members_as_percent_of_their_mean_size": 8.0}, "HISS against HSE06": {"on_each_member's_sign": {"agree": 3, "disagree": 0}, "on_each_pair's_order": {"agree": 3, "disagree": 0}, "mean_difference": 0.687, "mean_absolute_difference_as_percent_of_the_mean_size": 14.3, "mean_absolute_difference_in_changes_between_members_as_percent_of_their_mean_size": 9.0}, "r²SCAN against HSE06": {"on_each_member's_sign": {"agree": 3, "disagree": 0}, "on_each_pair's_order": {"agree": 3, "disagree": 0}, "mean_difference": -0.85, "mean_absolute_difference_as_percent_of_the_mean_size": 17.7, "mean_absolute_difference_in_changes_between_members_as_percent_of_their_mean_size": 2.5}}}, {"quantity": "the mean of the two charges' relaxation energies, in eV", "methods_and_checks": ["DFT, in supercells of 120 to 224 sites, with the screened hybrid HSE06, r²SCAN with 1/ε∞ of exact exchange (DD-r²SCAN), the middle-range hybrid HISS and plain r²SCAN. Each has its own band edges and its own curves, along the line between the two charges' minima. A small v is a vacancy. These missed their lab check: 20 in HSE06, mostly in GaN, were too large by 0.17 eV on average (53% of their mean), as an offset and not a factor, though changes within a host were good to 28%."], "members": [{"member": "(+2/+1)", "note": "It lies on site 2 of O's 2 kinds (3 Hf at a mean 2.08 Å in the crystal).", "HSE06": 1.21, "DD-r²SCAN": 1.24, "HISS": 1.29, "r²SCAN": 1.13}, {"member": "(0/-1)", "note": "It lies on site 1 of O's 2 kinds (4 Hf at a mean 2.20 Å in the crystal). r²SCAN's rests on an extended curve.", "HSE06": 0.77, "DD-r²SCAN": 0.82, "HISS": 0.84, "r²SCAN": 0.69}, {"member": "(-1/-2)", "note": "It lies on site 1 of O's 2 kinds (4 Hf at a mean 2.20 Å in the crystal). Its own record has further notes.", "HSE06": 0.64, "DD-r²SCAN": 0.69, "HISS": 0.72, "r²SCAN": 0.51}], "agreement": {"margin": 0.03, "all methods": {"on_each_member's_sign": {"agree": 3, "disagree": 0}, "on_each_pair's_order": {"agree": 3, "disagree": 0}}, "DD-r²SCAN against HSE06": {"on_each_member's_sign": {"agree": 3, "disagree": 0}, "on_each_pair's_order": {"agree": 3, "disagree": 0}, "mean_difference": 0.0433, "mean_absolute_difference_as_percent_of_the_mean_size": 5.0, "mean_absolute_difference_in_changes_between_members_as_percent_of_their_mean_size": 3.5}, "HISS against HSE06": {"on_each_member's_sign": {"agree": 3, "disagree": 0}, "on_each_pair's_order": {"agree": 3, "disagree": 0}, "mean_difference": 0.0767, "mean_absolute_difference_as_percent_of_the_mean_size": 8.8, "mean_absolute_difference_in_changes_between_members_as_percent_of_their_mean_size": 1.8}, "r²SCAN against HSE06": {"on_each_member's_sign": {"agree": 3, "disagree": 0}, "on_each_pair's_order": {"agree": 3, "disagree": 0}, "mean_difference": -0.0967, "mean_absolute_difference_as_percent_of_the_mean_size": 11.1, "mean_absolute_difference_in_changes_between_members_as_percent_of_their_mean_size": 8.8}}}, {"quantity": "the classical barrier to capturing an electron, in eV, where the level is in the gap and the curves give one under 2.5", "methods_and_checks": ["DFT, in supercells of 120 to 224 sites, with the screened hybrid HSE06, r²SCAN with 1/ε∞ of exact exchange (DD-r²SCAN), the middle-range hybrid HISS and plain r²SCAN. Each has its own band edges and its own curves, along the line between the two charges' minima. A small v is a vacancy. These missed their lab check: half of 16 in HSE06 were 0.12 to 2.3 eV where the measured activation energy is under 0.09, so a high one doesn't show that the real capture is slow."], "members": [{"member": "(+2/+1)", "note": "It lies on site 2 of O's 2 kinds (3 Hf at a mean 2.08 Å in the crystal). DD-r²SCAN's and HISS's rest on an extended curve."}, {"member": "(0/-1)", "note": "It lies on site 1 of O's 2 kinds (4 Hf at a mean 2.20 Å in the crystal). DD-r²SCAN's rests on an extended curve.", "HSE06": 0.01, "DD-r²SCAN": 0.01, "HISS": 0.0, "r²SCAN": 0.06}, {"member": "(-1/-2)", "note": "It lies on site 1 of O's 2 kinds (4 Hf at a mean 2.20 Å in the crystal). Its own record has further notes.", "DD-r²SCAN": 0.02, "HISS": 0.09}]}]}